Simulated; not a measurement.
{"formula": "Ga2TiO5", "space_group": "Cmcm", "property": "electric field gradients and quadrupole couplings", "method": {"name": "r²SCAN", "program": "dft", "known_error": "In our tests on 74 crystals, 83 quadrupole couplings of various elements lay typically 10% from the measured ones, and within 25% four times in five, though small ones can be far off."}, "notes": ["The gradients are for atoms at rest. Vzz is the tensor's principal value of largest size. A coupling is the size of eQVzz/h, for the isotope's tabulated quadrupole moment Q (Stone, IAEA, INDC(NDS)-0833, 2021). A site's number counts its element's sites in the structure's order.", "The remaining notes are on the crystal's structure and ground state.", "In a wide-gap oxide of Ti, V, Nb, Ta, Mo or W, the gap in r²SCAN is typically 0 to 15% below the measured edge of absorption, by our tests."], "caution": "Some of these results are doubtful; see the notes after them.", "values": {"sites": {"Ga": {"Vzz_1e21_V_per_m2": -6.01, "asymmetry": 0.99, "isotope": "69Ga", "quadrupole_coupling_size_MHz": 24.9, "highest_NQR_line_MHz": 14.3}, "Ti": {"Vzz_1e21_V_per_m2": 0.39, "asymmetry": 0.68, "isotope": "49Ti", "quadrupole_coupling_size_MHz": 2.33, "highest_NQR_line_MHz": 0.475}, "O1": {"Vzz_1e21_V_per_m2": -1.79, "asymmetry": 1.0, "isotope": "17O", "quadrupole_coupling_size_MHz": 1.11, "highest_NQR_line_MHz": 0.293}, "O2": {"Vzz_1e21_V_per_m2": -3.38, "asymmetry": 0.91, "isotope": "17O", "quadrupole_coupling_size_MHz": 2.09, "highest_NQR_line_MHz": 0.561}, "O3": {"Vzz_1e21_V_per_m2": 5.42, "asymmetry": 0.22, "isotope": "17O", "quadrupole_coupling_size_MHz": 3.35, "highest_NQR_line_MHz": 0.996}}}, "structure": {"cell": {"a": 3.618, "b": 9.808, "c": 9.999}, "sites": [["Ga", "8f", 0, 0.1375, 0.0577], ["Ti", "4c", 0, 0.8217, 0.25], ["O", "4c", 0, 0.2507, 0.25], ["O", "8f", 0, 0.0459, 0.6186], ["O", "8f", 0, 0.3076, 0.5751]], "relaxed_in": "r²SCAN", "starting_structure": "a calculated one from the Materials Project"}, "ground_state": {"method": "r²SCAN", "program": "dft", "energy_above_hull_meV_per_atom": 43, "magnetic_order": "none"}, "notes_on_the_results": {"notes": ["By Löwdin's projections, Ga's p orbital along the axis of Vzz holds 0.43 electrons, and the two across it 0.41 each on average. These counts move charge from anions to cations, so they compare only between sites with like neighbours, and to about 0.03 electron. In our tests an imbalance of under 0.2 electron followed the gradient poorly.", "Where the asymmetry is near 1, Vzz's sign and axis say little."]}, "run_times": {"this_property": ["r²SCAN single point with electric field gradients (16 atoms, 240 k-points): 13 s on 4 vCPUs (AMD EPYC).", "r²SCAN single point (16 atoms, 240 k-points): 21 s on 4 vCPUs (AMD EPYC).", "Together these used 2.3 vCPU-minutes."]}}